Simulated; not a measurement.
{"material": "amorphous SiO₂/largely crystalline HfO₂ with an oxide layer of 75% Y and 25% Lu", "family": "dipole layers between amorphous silica and largely crystalline hafnia", "design": {"dopant": "Y", "codopant": "Lu", "share": 25}, "added_cations_1e14_per_cm2": {"Lu": 1.81, "Y": 5.44}, "method": "Learned potentials made this structure. NEP89 quenched the two films, and PET-MAD relaxed them, and then, with every mass set to 25 u, melted the middle of the stack at 5000 K, held it at 3200 K for 4.5 ps, cooled it to 1400 K in 9 ps and then to 100 K, and relaxed it. r²SCAN at 500 eV (PAW, Γ point, dipole correction) then relaxed it for up to 12 steps, towards 0.12 eV/Å. Atoms tagged 0 stayed where the potentials put them, and those tagged 2 moved as one body. The undoped stacks' and crystalline oxides' values were calculated beforehand in the DFT code, with the same PAW files. A threshold shift is the vacuum step of a blank, which is the same stack with a layer of HfO₂, less this stack's.", "check_against_measurements": "This method missed its check: for six elements, differences between mean shifts were 0.32 V off, where 0.25 was allowed and predicting no change gives 0.44. That supports a large change's direction, and not its size. The other quantities are unchecked. No measured shift was compared for Lu. Measured with Y alone, in other stacks: −0.14 V for 0.1 nm of its oxide, and −0.22 V for 0.7 nm (Zheng et al., IEEE Transactions on Electron Devices, 2022).", "limits": "There is no silicon channel, gate metal or fixed charge, and the layer was put at the interface by hand. The potentials have no explicit long-range electrostatics. PET-MAD's energies favour large dipoles more than r²SCAN's do, so it probably exaggerates differences between layers. The slab's free faces can set its gap. The melt's height is fixed by an assumed volume for each oxide, which the added thickness mostly repeats.", "note": "This is one small glass. Its step scatters from glass to glass by 0.6 to 1.2 V, depending on the layer, so only the mean of many is a prediction. A state's shares are as the DFT code divides it among the atoms, and another division would give other shares.", "zero_of_the_shifts": "The blank only adds HfO₂ to HfO₂, which should shift nothing, yet its vacuum step lies 0.26 ± 0.05 V from that of the stack with no layer, for an unknown cause. So the zero of these shifts is unsure by about that much, and those from the blank were mostly more negative than the measured ones.", "threshold_shift_of_all_cells_V": {"mean": -0.288, "standard_error": 0.077, "cells": 128, "mean_from_the_stack_with_no_layer": -0.024}, "r2SCAN": {"vacuum_step_hafnia_less_silica_eV": -0.997, "slab_gap_eV": 3.904, "highest_filled_state_shares": {"O": 0.94, "Si": 0.0, "Hf": 0.03, "Y": 0.02, "Lu": 0.0}, "lowest_empty_state_shares": {"O": 0.4, "Si": 0.0, "Hf": 0.6, "Y": 0.0, "Lu": 0.0}, "threshold_shift_V": -0.574, "largest_force_left_eV_per_angstrom": 0.134, "dopants": {"Lu": {"effective_coordination_number": 5.06, "oxygen_bond_angstrom": 2.179, "share_of_its_oxygens_on_Si": 0.6, "share_of_its_oxygens_on_Hf": 0.6}, "Y": {"effective_coordination_number": 5.16, "oxygen_bond_angstrom": 2.259, "share_of_its_oxygens_on_Si": 0.52, "share_of_its_oxygens_on_Hf": 0.39}}, "Si_O_Si_bridges": 41, "oxygens_on_one_Si": 14, "O_O_bonds": 0}, "structure_from_the_learned_potentials": {"cell_angstrom": [10.5, 10.5, 29.0], "elements": "O Si Si O O Si Si O O Si O O O O O O Si Si O O O O O Si O O O O O Si O O Si Si Si O O O O O Si O Si O O Si O Si O O O O O O Si Si Si O Si O Si O O O O O Si Si Si O O O O O O O Hf O O Hf Hf O Hf O Hf O O Hf O O O Hf O O Hf O Hf O O Hf O O O O Hf O O O Hf Hf O O O Hf O Hf O Hf O O O Hf O Hf O Hf O O O Hf O O Hf O O Hf O Hf O O O Hf O O Y O O O Lu O Y Y O O O Lu O O O O O Y Y Y", "tags": "01110110100100100000110011110000010110001101001101000110001101001101100012212112121121211212222111121122221221122221211121122112121112212211212211111111111111111111", "positions_angstrom": [[3.617, 1.126, 7.295], [0.157, 2.891, 10.761], [8.772, 9.984, 11.702], [8.415, 0.476, 10.419], [2.63, 7.328, 5.468], [6.75, 4.788, 10.968], [2.898, 1.489, 11.398], [6.095, 4.151, 5.705], [6.75, 4.491, 12.531], [1.507, 3.139, 6.091], [9.418, 0.23, 5.922], [1.683, 8.283, 9.74], [2.141, 4.634, 5.852], [0.182, 6.115, 5.914], [6.241, 3.407, 10.156], [10.441, 2.784, 5.758], [6.279, 2.517, 5.895], [1.749, 6.162, 6.244], [7.219, 9.412, 6.774], [8.988, 1.961, 7.845], [2.754, 10.385, 11.52], [0.096, 1.628, 9.736], [2.459, 2.173, 5.194], [8.832, 9.543, 6.874], [4.413, 4.676, 14.62], [4.46, 8.368, 10.945], [10.416, 6.812, 11.032], [4.405, 9.251, 13.343], [9.32, 8.074, 6.478], [2.61, 7.685, 8.564], [4.846, 8.746, 6.235], [6.202, 2.205, 7.494], [6.778, 5.261, 6.696], [0.876, 8.205, 11.132], [9.443, 6.507, 6.85], [9.552, 2.915, 11.877], [3.748, 3.955, 18.934], [1.699, 2.822, 7.686], [9.465, 6.393, 8.481], [7.808, 2.2, 5.444], [10.235, 8.224, 16.224], [5.877, 6.136, 10.541], [3.26, 8.761, 6.011], [0.151, 4.348, 9.958], [5.09, 1.649, 5.179], [9.194, 1.832, 6.22], [3.145, 1.672, 9.811], [3.455, 9.015, 12.087], [9.324, 9.931, 8.373], [8.313, 5.368, 10.674], [3.969, 6.852, 8.877], [2.619, 8.9, 7.489], [6.53, 4.688, 8.195], [10.35, 9.422, 11.493], [3.18, 4.66, 15.624], [3.077, 2.262, 8.322], [6.088, 8.315, 7.141], [6.265, 6.781, 6.651], [9.728, 5.7, 9.944], [8.323, 0.312, 13.052], [3.602, 1.123, 5.664], [1.582, 2.573, 11.585], [8.343, 5.433, 6.351], [1.749, 6.509, 7.852], [3.668, 1.98, 12.722], [2.076, 8.077, 12.24], [5.746, 3.326, 8.572], [9.295, 0.892, 9.096], [5.161, 7.406, 9.852], [5.972, 8.356, 8.774], [3.092, 10.142, 5.161], [4.138, 3.494, 8.422], [6.228, 1.048, 17.888], [0.211, 7.888, 21.815], [0.26, 9.639, 23.77], [4.35, 9.288, 18.915], [1.626, 9.637, 22.295], [1.392, 5.975, 20.201], [3.471, 1.176, 19.357], [6.874, 2.63, 22.314], [0.144, 7.841, 19.612], [5.463, 0.885, 21.825], [8.03, 2.81, 17.47], [1.7, 4.581, 14.873], [9.466, 4.381, 23.406], [9.246, 4.434, 17.989], [8.318, 9.635, 23.835], [10.443, 4.261, 19.678], [7.049, 7.093, 13.995], [7.986, 4.38, 22.027], [7.95, 8.595, 11.916], [6.874, 6.131, 22.313], [3.061, 9.635, 23.83], [8.32, 6.134, 23.835], [1.625, 2.636, 22.293], [6.592, 9.719, 20.204], [5.622, 7.948, 19.693], [0.432, 1.56, 14.306], [1.932, 7.803, 18.489], [6.878, 9.632, 22.309], [1.399, 9.751, 20.101], [4.349, 6.366, 19.522], [5.504, 2.63, 23.786], [5.459, 4.38, 21.827], [1.624, 6.137, 22.295], [2.74, 7.887, 22.011], [9.209, 2.562, 19.654], [7.989, 7.882, 22.022], [9.464, 7.883, 23.405], [5.484, 4.48, 19.725], [6.754, 6.157, 20.14], [5.46, 7.876, 21.827], [8.319, 2.63, 23.839], [9.466, 0.884, 23.404], [5.505, 6.129, 23.786], [2.479, 9.816, 18.264], [0.209, 4.386, 21.814], [5.356, 0.807, 19.724], [0.965, 1.023, 18.082], [1.291, 4.32, 18.064], [0.262, 2.636, 23.771], [2.482, 2.514, 18.222], [6.225, 2.603, 20.19], [4.207, 4.384, 23.408], [5.504, 9.633, 23.776], [2.665, 5.883, 18.579], [9.417, 6.198, 19.792], [2.743, 0.885, 22.009], [9.434, 9.456, 19.41], [4.208, 7.883, 23.408], [3.24, 3.102, 16.287], [6.956, 7.979, 18.113], [10.222, 0.814, 19.7], [2.739, 4.389, 22.011], [0.26, 6.134, 23.772], [7.475, 9.832, 17.335], [0.214, 0.89, 21.813], [4.209, 0.883, 23.406], [9.486, 2.77, 16.065], [1.311, 2.663, 20.116], [7.991, 0.883, 22.019], [8.004, 6.098, 18.239], [3.062, 2.636, 23.822], [3.062, 6.138, 23.827], [6.546, 9.112, 13.655], [3.226, 0.628, 16.885], [9.042, 4.723, 14.064], [7.933, 5.791, 16.3], [10.43, 0.696, 16.188], [3.196, 5.875, 16.671], [5.064, 1.394, 15.997], [8.833, 2.473, 13.794], [9.92, 7.271, 17.546], [6.854, 2.804, 15.718], [6.383, 10.101, 15.7], [1.987, 2.772, 13.79], [6.706, 4.392, 18.184], [0.978, 9.256, 16.548], [10.239, 7.243, 14.93], [8.779, 0.87, 17.709], [9.013, 9.346, 16.058], [10.109, 5.064, 15.932], [6.563, 5.032, 14.689], [8.904, 6.668, 13.064]]}, "structure_after_r2SCAN": {"cell_angstrom": [10.5, 10.5, 29.0], "elements": "O Si Si O O Si Si O O Si O O O O O O Si Si O O O O O Si O O O O O Si O O Si Si Si O O O O O Si O Si O O Si O Si O O O O O O Si Si Si O Si O Si O O O O O Si Si Si O O O O O O O Hf O O Hf Hf O Hf O Hf O O Hf O O O Hf O O Hf O Hf O O Hf O O O O Hf O O O Hf Hf O O O Hf O Hf O Hf O O O Hf O Hf O Hf O O O Hf O O Hf O O Hf O Hf O O O Hf O O Y O O O Lu O Y Y O O O Lu O O O O O Y Y Y", "tags": "01110110100100100000110011110000010110001101001101000110001101001101100012212112121121211212222111121122221221122221211121122112121112212211212211111111111111111111", "positions_angstrom": [[3.617, 1.126, 7.295], [0.111, 2.877, 10.577], [8.707, 10.029, 11.649], [8.402, 0.54, 10.376], [2.63, 7.328, 5.468], [6.711, 4.762, 10.836], [2.78, 1.504, 11.4], [6.095, 4.151, 5.705], [6.6, 4.333, 12.367], [1.507, 3.139, 6.091], [9.418, 0.23, 5.922], [1.655, 8.261, 9.733], [2.141, 4.634, 5.852], [0.182, 6.115, 5.914], [6.255, 3.338, 10.112], [10.441, 2.784, 5.758], [6.279, 2.517, 5.895], [1.749, 6.162, 6.244], [7.219, 9.412, 6.774], [8.988, 1.961, 7.845], [2.631, 10.398, 11.401], [0.182, 1.557, 9.615], [2.459, 2.173, 5.194], [8.832, 9.543, 6.874], [3.748, 5.142, 14.041], [4.435, 8.379, 10.972], [10.364, 6.808, 10.985], [4.256, 9.516, 13.299], [9.32, 8.074, 6.478], [2.61, 7.685, 8.564], [4.846, 8.746, 6.235], [6.202, 2.205, 7.494], [6.778, 5.261, 6.696], [0.821, 8.2, 11.12], [9.443, 6.507, 6.85], [9.328, 2.879, 11.46], [2.901, 4.122, 18.363], [1.699, 2.822, 7.686], [9.465, 6.393, 8.481], [7.808, 2.2, 5.444], [9.537, 8.331, 15.757], [5.854, 6.125, 10.496], [3.26, 8.761, 6.011], [0.176, 4.362, 9.84], [5.09, 1.649, 5.179], [9.194, 1.832, 6.22], [3.177, 1.735, 9.842], [3.37, 9.08, 12.045], [9.324, 9.931, 8.373], [8.27, 5.355, 10.587], [3.969, 6.852, 8.877], [2.619, 8.9, 7.489], [6.53, 4.688, 8.195], [10.272, 9.406, 11.466], [2.54, 5.043, 15.063], [3.077, 2.262, 8.322], [6.088, 8.315, 7.141], [6.265, 6.781, 6.651], [9.733, 5.685, 9.909], [8.251, 0.335, 13.014], [3.602, 1.123, 5.664], [1.478, 2.593, 11.481], [8.343, 5.433, 6.351], [1.749, 6.509, 7.852], [3.423, 1.911, 12.844], [2.029, 8.108, 12.225], [5.746, 3.326, 8.572], [9.306, 0.89, 9.069], [5.141, 7.432, 9.858], [5.972, 8.356, 8.774], [3.092, 10.142, 5.161], [4.138, 3.494, 8.422], [5.526, 1.27, 17.364], [-0.628, 8.038, 21.185], [-0.579, 9.789, 23.139], [3.575, 9.463, 18.281], [0.787, 9.787, 21.664], [0.559, 6.121, 19.584], [2.646, 1.318, 18.704], [6.035, 2.78, 21.683], [-0.635, 7.981, 19.004], [4.624, 1.035, 21.194], [7.09, 2.9, 16.849], [1.08, 4.876, 14.342], [8.627, 4.531, 22.775], [8.387, 4.454, 17.493], [7.479, 9.785, 23.205], [9.638, 4.366, 19.095], [6.553, 7.079, 13.465], [7.147, 4.53, 21.396], [7.788, 8.707, 11.729], [6.035, 6.281, 21.683], [2.222, 9.785, 23.199], [7.481, 6.284, 23.205], [0.786, 2.786, 21.662], [5.838, 9.879, 19.483], [4.799, 8.068, 19.059], [-0.068, 1.828, 14.012], [1.197, 7.985, 17.966], [6.039, 9.782, 21.678], [0.544, 9.933, 19.455], [3.532, 6.51, 18.965], [4.665, 2.78, 23.155], [4.62, 4.53, 21.196], [0.785, 6.287, 21.664], [1.901, 8.038, 21.38], [8.434, 2.7, 19.284], [7.15, 8.032, 21.391], [8.625, 8.033, 22.774], [4.659, 4.622, 19.103], [5.932, 6.268, 19.536], [4.621, 8.026, 21.196], [7.48, 2.78, 23.208], [8.628, 1.034, 22.774], [4.666, 6.279, 23.155], [1.693, 10.007, 17.633], [-0.63, 4.536, 21.183], [4.534, 0.969, 19.084], [0.21, 1.221, 17.408], [0.49, 4.478, 17.398], [-0.577, 2.786, 23.14], [1.755, 2.675, 17.504], [5.404, 2.77, 19.572], [3.368, 4.534, 22.777], [4.665, 9.783, 23.146], [1.863, 6.041, 18.011], [8.599, 6.338, 19.223], [1.904, 1.035, 21.378], [8.586, 9.561, 18.669], [3.369, 8.034, 22.777], [2.621, 3.434, 15.684], [6.169, 8.018, 17.551], [9.461, 1.021, 19.049], [1.9, 4.539, 21.381], [-0.579, 6.284, 23.141], [6.83, 9.972, 17.176], [-0.625, 1.04, 21.183], [3.37, 1.033, 22.775], [8.599, 2.853, 15.51], [0.517, 2.793, 19.472], [7.152, 1.033, 21.388], [7.228, 6.182, 17.692], [2.223, 2.786, 23.191], [2.223, 6.288, 23.196], [6.438, 9.156, 13.584], [2.502, 0.871, 16.215], [8.871, 4.801, 13.567], [7.333, 5.88, 15.74], [9.561, 0.795, 15.571], [2.529, 6.2, 16.157], [4.373, 1.27, 15.127], [8.261, 2.761, 13.265], [9.276, 7.31, 17.024], [5.989, 2.901, 15.124], [5.838, 10.198, 15.435], [1.557, 2.904, 13.693], [5.83, 4.567, 17.503], [0.234, 9.423, 16.033], [9.671, 7.386, 14.467], [8.076, 1.079, 17.262], [8.227, 9.341, 15.641], [9.522, 5.13, 15.544], [5.864, 5.171, 14.286], [8.528, 6.711, 12.704]]}, "run_times": ["melt and quench of 2 cells with the learned potential PET-MAD, 64 runs (164 atoms): 2,551 to 5,134 s each on 4 vCPUs (AMD EPYC, Intel Xeon).", "r²SCAN relaxation, 128 runs (164 atoms): 140 to 786 s each on 16 vCPUs (AMD EPYC, Intel Xeon).", "HSE06 single point, 4 runs (164 atoms): 558 to 772 s each on 16 vCPUs (AMD EPYC)."]}